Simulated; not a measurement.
{"formula": "CuNi2(PO4)2", "space_group": "P2_1/c", "property": "surface energy and band edges", "of": {"face": "(0 1 0)", "terminations": ["Cu, with O at 0.79 Å beneath it as cut", "O, with O at 0.27 Å and Ni at 0.38 Å beneath it as cut"]}, "method": {"name": "r²SCAN+U (U = 2.4 eV on Ni) on a slab", "program": "dft"}, "notes": ["The cut breaks 6.7 Cu–O (1.94 to 2.00 Å) and 6.7 Ni–O (2.03 Å) bonds per nm², besides 3.3 Cu–O (2.68 Å) contacts, for the two new faces together.", "The slab's two sides differ, so its energy and stress are their means, and any pair of numbers is in the order of the terminations.", "With a U, the d or f electrons at a face may have several states, and no other was sought.", "The slab is bare and stoichiometric. A learned potential (PET-OMat) chose its cut.", "The remaining notes are on the crystal's structure and ground state.", "r²SCAN+U can choose the wrong magnetic order, or give one to a crystal that really has none."], "caution": "Some of these results are doubtful; see the notes after them.", "values": {"mean_surface_energy_J_per_m2": null, "ionisation_energy_eV": null, "electron_affinity_eV": null}, "structure": {"cell": {"a": 4.67, "b": 9.453, "c": 7.89, "beta": 125.63}, "sites": [["Cu", "2a", 0, 0, 0], ["Ni", "4e", 0.1763, 0.1247, 0.649], ["P", "4e", 0.3414, 0.6776, 0.3503], ["O", "4e", 0.0826, 0.584, 0.1598], ["O", "4e", 0.2195, 0.6699, 0.8258], ["O", "4e", 0.2963, 0.1748, 0.1163], ["O", "4e", 0.3874, 0.6121, 0.5458]], "relaxed_in": "r²SCAN+U (U = 2.4 eV on Ni)", "starting_structure": "a calculated one from the Materials Project", "slab": {"atoms": 78, "thickness_A": 28.4, "surface_cell": {"a": 4.67, "b": 6.41, "gamma": 89.3}}}, "ground_state": {"method": "r²SCAN+U", "program": "dft", "energy_above_hull_meV_per_atom": 0, "magnetic_order": "ferrimagnetic"}, "notes_on_the_results": {"notes": ["Those differ slightly, which adds to the error of any difference between the runs, and can by itself fail a check.", "As cut, the slab has an electric field inside, from a polar cut or from charge that passes between its sides, and it wasn't relaxed. Another termination of this face needn't have one. Such a field tilts a slab's levels, and makes its energy depend on its thickness. So its figures are unreliable, and none is given as a value.", "The remaining notes are on the crystal's structure and ground state.", "The crystal has moments on Cu, which has no U, and in our tests on such compounds the gap in r²SCAN+U was typically a third of HSE06's."], "on_the_method": {"known_error": "None applies, since it gives no value."}}, "run_times": {"this_property": ["The learned potential PET-OMat, first guess at the structure, which DFT may not use (26 atoms): 11 s on 4 vCPUs (AMD EPYC).", "The learned potential PET-OMat, screening and relaxations of candidate slabs, 5 runs: from 8 s (at most 96 atoms) to 9.1 min (at most 96 atoms, 10 faces) on 16 vCPUs (AMD EPYC), summing to 18 min.", "r²SCAN+U relaxation in a fixed cell, 4 runs (spin-polarised, cell with vacuum): from 64 s (52 atoms, 8 k-points, 5 steps) to 5.3 min (78 atoms, 20 k-points, 7 steps) on 16 vCPUs (AMD EPYC), summing to 9.7 min.", "r²SCAN+U single point, 16 runs (spin-polarised): from 12 s (26 atoms, 60 k-points) to 13 min (78 atoms, 108 k-points, cell with vacuum) on 16 vCPUs (AMD EPYC), summing to 39 min.", "r²SCAN+U single point with band energies, 4 runs (spin-polarised): from 12 s (26 atoms, 45 k-points, bands at 1 k-point) to 7.2 min (156 atoms, 10 k-points, bands at 17 k-points, cell with vacuum) on 16 vCPUs (AMD EPYC), summing to 15 min.", "HSE06 single point with band energies (26 atoms, 45 k-points, bands at 4 k-points, spin-polarised): 77 s on 16 vCPUs (AMD EPYC).", "HSE06 single point, 2 runs (52 atoms, spin-polarised, cell with vacuum): 3.4 min (6 k-points) and 8.9 min (12 k-points) on 16 vCPUs (AMD EPYC).", "r²SCAN+U relaxation in a fixed cell (104 atoms, 3 k-points, spin-polarised, cell with vacuum, 8 steps): 26 min on 16 vCPUs (AMD EPYC).", "r²SCAN+U relaxation in a fixed cell (156 atoms, 8 k-points, spin-polarised, cell with vacuum, 6 steps): 41 min on 32 vCPUs (AMD EPYC).", "HSE06 single point, with its SCF unconverged (104 atoms, 3 k-points, spin-polarised, cell with vacuum): 21 min on 32 vCPUs (AMD EPYC).", "HSE06 single point (104 atoms, 3 k-points, spin-polarised, cell with vacuum): 3.2 h on 32 vCPUs (AMD EPYC).", "Together these used 169 vCPU-hours.", "These runs were for 4 cuts of its faces together."]}}